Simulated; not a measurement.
{"formula": "CuNiPtS4", "space_group": "Imma", "property": "plasma frequency and Fermi velocity", "method": {"name": "r²SCAN", "program": "The DFT code and BoltzTraP2 26.3.1", "known_error": "In our tests on 28 metals, its plasma frequencies missed the measured ones by 13% in the median and were mostly too high, most of all in the magnets Fe and FeSn, at 1.7 and 2.6 times the measured."}, "notes": ["BoltzTraP2 interpolated the bands from 171 irreducible k-points. The sums over the Fermi surface are at 300 K, without spin–orbit coupling. The plasma frequency is Drude's, unscreened. All electrons are taken to have one mean free path λ, which isn't calculated. Correlations that make electrons heavier are left out.", "These are the figures of the magnetic order that is given, and can change much with that order.", "The remaining notes are on the crystal's structure and ground state.", "Without a U, r²SCAN can turn an insulating sulfide or selenide with moments into a metal, as r²SCAN did GaV₄S₈ in our tests, though most such metals had no gap in HSE06 either.", "r²SCAN can give a metal moments that are too large, or that the real one lacks, and can choose the wrong order."], "values": {"plasma_frequency_eV": 1.8, "rms_fermi_velocity_1e5_m_per_s": 2.92, "resistivity_times_mean_free_path_1e-16_ohm_m2": 47.2, "lowest_plasma_frequency_eV": 1.55, "highest_plasma_frequency_eV": 2.04, "resistivity_times_mean_free_path_along_best_axis_1e-16_ohm_m2": 37.9, "resistivity_times_mean_free_path_along_worst_axis_1e-16_ohm_m2": 62.9, "spin_polarisation_of_current_percent": 100}, "structure": {"cell": {"a": 6.77, "b": 6.975, "c": 9.921}, "sites": [["Cu", "4e", 0, 0.25, 0.6383], ["Ni", "4c", 0.25, 0.25, 0.25], ["Pt", "4a", 0, 0, 0], ["S", "8h", 0, 0.0246, 0.2395], ["S", "8i", 0.2384, 0.25, 0.0098]], "relaxed_in": "r²SCAN", "starting_structure": "a calculated one from the Alexandria database"}, "ground_state": {"method": "r²SCAN", "program": "dft", "energy_above_hull_meV_per_atom": 0, "magnetic_order": "ferromagnetic"}, "notes_on_the_results": {"notes": ["The plasma frequency is 2.04 eV along b, 1.78 along c and 1.55 along a, with a root mean square of 1.80.", "The resistivity times λ is 37.9 × 10⁻¹⁶ Ω m² along b, 47.1 along c and 62.9 along a, with a harmonic mean of 47.2.", "The mean plasma frequency is 1.80 eV for the majority spin and 0.00 eV for the minority spin, which add in squares. In these sums the two spins have 0.24 and 0.00 states per eV and atom. With one relaxation time, the current's spin polarisation is 100%, in favour of the majority spin."]}, "run_times": {"this_property": ["r²SCAN single point with band energies, 3 runs (14 atoms, 384 k-points, spin-polarised): from 25 s (bands at 58 k-points) to 66 s (bands at 320 k-points) on 16 vCPUs (AMD EPYC), summing to 2.1 min.", "BoltzTraP2, band interpolation and Boltzmann transport, 2 runs (14 atoms): 3 s (13 bands, 58 irreducible k-points) and 3 s (14 bands, 171 irreducible k-points) on 4 vCPUs (AMD EPYC).", "Together these used 34 vCPU-minutes."]}}